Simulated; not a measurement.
{"material": "amorphous Hf₀.₉Al₀.₁O₁.₉₅ on Ge", "family": "amorphous insulators on silicon, germanium and other cubic channels", "design": {"channel": "Ge", "host": "Hf", "guest": "Al", "share": 0.1, "nitrogen": 0}, "what": "one cell of amorphous Hf₀.₉Al₀.₁O₁.₉₅", "formula": "Al4Hf31O68", "method": "Quenched from the melt with the learned potential PET-MAD, which also gave the vibrations, and relaxed with its cell in r²SCAN (our DFT code). The gap with vibrations is from one snapshot, so its difference from the gap at rest is noisy. A gap is at Γ. It passes over one filled level for every 20 anions, and up to as many empty ones that are spread over fewer than ten atoms. The optical permittivity is from r²SCAN in VASP.", "check_against_measurements": {"summary": "This method failed its check, against internal photoemission from one group on 12 channels and photoemission from seven groups on silicon. Between channels, a change in the insulator's conduction edge over the channel's valence edge was 0.68 eV off (root mean square), where 0.5 was allowed and predicting no change gives 0.70. A change of insulator was 0.69 eV off for electrons, against 0.64, and 0.87 for holes, against 0.92. Without silica, both were about twice as far off as predicting no change. Against internal photoemission, the conduction edges of insulators other than silica lay 0.5 eV too low on silicon, on average, and 0.5 eV too high on germanium. Barriers for holes were 0.7 eV too high on average, and Al₂O₃'s and HfO₂'s on silicon 0.9 to 2.3 eV too high. Nine of the alloy channels weren't compared, SiGe among them. The channel's gap, which the barrier for electrons subtracts, is unchecked, as are the density, the permittivity and the bonds.", "properties": {}}, "caveats": ["By our own rule, a cell is partly crystallised if its cations' strongest Bragg peak is over half a perfect crystal's. Glassy ones have 0.15 to 0.4 of it, and some lie between.", "The hybrid's gaps of these glasses can miss those of real films by about 2 eV either way. Silica's is 9.9 eV against a measured 8.9 (Afanas'ev and Stesmans, 2000)."], "quench_ps": 13.8, "partly_crystallised": false, "density_g_cm3": 8.505, "optical_permittivity_zz": 4.026, "gap_ev": {"r2scan": 4.668, "hse06": 5.762, "dielectric_dependent_pbe0": 6.504, "dielectric_dependent_pbe0_with_vibrations": 6.088}, "cations": {"Al": {"anions_around": 4.25, "median_bond_angstrom": 1.796}, "Hf": {"anions_around": 6.258, "median_bond_angstrom": 2.098}}, "largest_force_left_ev_angstrom": 0.048, "structure_from_learned_potential": {"lattice_angstrom": [[10.955, 0.0, 0.0], [0.0, 10.955, 0.0], [0.0, 0.0, 10.955]], "sites_fractional": [["O", 0.6452, 0.8655, 0.6886], ["Hf", 0.6028, 0.2393, 0.4475], ["Hf", 0.3817, 0.6023, 0.6087], ["O", 0.573, 0.0871, 0.7967], ["Hf", 0.8949, 0.0818, 0.4722], ["O", 0.0368, 0.7411, 0.5554], ["O", 0.133, 0.0481, 0.2629], ["Hf", 0.072, 0.9076, 0.6117], ["O", 0.1074, 0.6946, 0.9582], ["O", 0.9623, 0.1498, 0.1228], ["Hf", 0.1351, 0.214, 0.1552], ["O", 0.3233, 0.5027, 0.4571], ["O", 0.5761, 0.8834, 0.9268], ["O", 0.9752, 0.4093, 0.7322], ["Hf", 0.5605, 0.5384, 0.8878], ["Hf", 0.1199, 0.5528, 0.0839], ["O", 0.668, 0.6539, 0.8099], ["O", 0.9162, 0.2562, 0.5509], ["Hf", 0.2185, 0.1013, 0.4262], ["O", 0.765, 0.3495, 0.2196], ["O", 0.6333, 0.1185, 0.2879], ["Hf", 0.7262, 0.0298, 0.6935], ["O", 0.3266, 0.0381, 0.7995], ["O", 0.7456, 0.9988, 0.0873], ["O", 0.4622, 0.0071, 0.6116], ["O", 0.3831, 0.7669, 0.7131], ["O", 0.9857, 0.9144, 0.4128], ["O", 0.3125, 0.8619, 0.9446], ["O", 0.2522, 0.5255, 0.9554], ["O", 0.56, 0.6028, 0.5663], ["Hf", 0.4567, 0.8195, 0.0675], ["Hf", 0.4724, 0.9144, 0.7773], ["Hf", 0.4592, 0.149, 0.2029], ["O", 0.7796, 0.7292, 0.4875], ["O", 0.0688, 0.0936, 0.5433], ["O", 0.4612, 0.4375, 0.0399], ["O", 0.023, 0.3597, 0.2685], ["Hf", 0.6912, 0.5678, 0.4531], ["O", 0.136, 0.3661, 0.0499], ["Hf", 0.6715, 0.9279, 0.2546], ["O", 0.2327, 0.9324, 0.5141], ["O", 0.3622, 0.7526, 0.2037], ["O", 0.6752, 0.5394, 0.0582], ["O", 0.715, 0.1031, 0.5179], ["O", 0.2255, 0.5385, 0.2386], ["Hf", 0.3087, 0.349, 0.9536], ["Al", 0.9892, 0.7956, 0.9035], ["O", 0.0271, 0.5589, 0.4304], ["O", 0.2208, 0.2613, 0.3256], ["Hf", 0.2803, 0.6801, 0.8614], ["Hf", 0.1597, 0.4297, 0.3856], ["O", 0.1981, 0.6154, 0.7007], ["Hf", 0.642, 0.2382, 0.8838], ["Hf", 0.3825, 0.6178, 0.3164], ["O", 0.048, 0.7596, 0.2336], ["Hf", 0.8112, 0.3642, 0.6629], ["O", 0.4456, 0.6726, 0.9564], ["O", 0.6747, 0.4043, 0.812], ["Hf", 0.952, 0.0902, 0.9387], ["Hf", 0.0927, 0.2564, 0.666], ["O", 0.1036, 0.8973, 0.8009], ["O", 0.3908, 0.0632, 0.3644], ["O", 0.2379, 0.2889, 0.7912], ["O", 0.8474, 0.054, 0.2948], ["Hf", 0.9467, 0.7271, 0.3884], ["Hf", 0.992, 0.9343, 0.2115], ["O", 0.8059, 0.2103, 0.9739], ["O", 0.5054, 0.2606, 0.5885], ["Al", 0.8941, 0.4455, 0.2351], ["O", 0.1302, 0.4113, 0.5649], ["Hf", 0.785, 0.6703, 0.1269], ["Hf", 0.7745, 0.1727, 0.1546], ["O", 0.8856, 0.9619, 0.618], ["Al", 0.7308, 0.8955, 0.9653], ["Hf", 0.0372, 0.562, 0.6292], ["Hf", 0.4211, 0.9076, 0.4705], ["O", 0.7627, 0.2054, 0.7415], ["O", 0.9966, 0.9199, 0.0213], ["O", 0.1457, 0.0997, 0.9888], ["O", 0.6299, 0.7775, 0.1389], ["Hf", 0.5857, 0.4162, 0.1672], ["O", 0.8325, 0.7661, 0.9817], ["O", 0.5967, 0.2348, 0.0815], ["Hf", 0.3898, 0.189, 0.7098], ["O", 0.4144, 0.5274, 0.7734], ["O", 0.817, 0.9772, 0.854], ["O", 0.8276, 0.8187, 0.2497], ["O", 0.4982, 0.9806, 0.1523], ["Al", 0.211, 0.9841, 0.8972], ["O", 0.5584, 0.5524, 0.3021], ["O", 0.3709, 0.7286, 0.4608], ["O", 0.5022, 0.3085, 0.3022], ["O", 0.9321, 0.7222, 0.7649], ["O", 0.8234, 0.5483, 0.6112], ["O", 0.2598, 0.201, 0.5776], ["O", 0.9362, 0.5399, 0.1074], ["Hf", 0.77, 0.7212, 0.6834], ["O", 0.8191, 0.5771, 0.3022], ["O", 0.5765, 0.8686, 0.3911], ["O", 0.7078, 0.3825, 0.4884], ["O", 0.3245, 0.2198, 0.0978], ["O", 0.4586, 0.2806, 0.8608], ["O", 0.0162, 0.1458, 0.7845]]}, "structure_after_r2scan": {"lattice_angstrom": [[10.923, 0.145, -0.014], [0.145, 11.118, -0.336], [-0.014, -0.336, 10.83]], "sites_fractional": [["O", 0.6499, 0.8589, 0.6864], ["Hf", 0.5986, 0.2347, 0.4504], ["Hf", 0.3918, 0.6053, 0.6158], ["O", 0.5741, 0.0786, 0.7951], ["Hf", 0.8972, 0.0858, 0.4665], ["O", 0.0397, 0.7495, 0.5612], ["O", 0.1264, 0.0496, 0.2555], ["Hf", 0.0797, 0.9168, 0.6011], ["O", 0.1012, 0.6982, 0.9561], ["O", 0.958, 0.172, 0.1114], ["Hf", 0.1311, 0.2205, 0.1505], ["O", 0.3265, 0.5121, 0.4592], ["O", 0.5699, 0.8783, 0.928], ["O", 0.9745, 0.4139, 0.7342], ["Hf", 0.5584, 0.5364, 0.8994], ["Hf", 0.1117, 0.5719, 0.0913], ["O", 0.6627, 0.6513, 0.8264], ["O", 0.9104, 0.2573, 0.5466], ["Hf", 0.2199, 0.1062, 0.4175], ["O", 0.7657, 0.3516, 0.2133], ["O", 0.639, 0.1249, 0.2836], ["Hf", 0.7278, 0.0236, 0.6817], ["O", 0.3277, 0.0274, 0.8028], ["O", 0.7421, 0.9979, 0.0823], ["O", 0.4588, 0.9911, 0.6034], ["O", 0.3823, 0.7609, 0.732], ["O", 0.993, 0.9075, 0.408], ["O", 0.2997, 0.8591, 0.9644], ["O", 0.2482, 0.5299, 0.9647], ["O", 0.5763, 0.6099, 0.5795], ["Hf", 0.454, 0.8253, 0.0772], ["Hf", 0.4785, 0.9089, 0.7699], ["Hf", 0.4596, 0.1567, 0.1981], ["O", 0.7858, 0.7187, 0.4938], ["O", 0.0708, 0.1001, 0.5362], ["O", 0.4586, 0.4384, 0.046], ["O", 0.0237, 0.3706, 0.2683], ["Hf", 0.6966, 0.5584, 0.4515], ["O", 0.1393, 0.3725, 0.0589], ["Hf", 0.6793, 0.9346, 0.252], ["O", 0.2345, 0.9366, 0.494], ["O", 0.3805, 0.7823, 0.2415], ["O", 0.6713, 0.5371, 0.0664], ["O", 0.7155, 0.0951, 0.5081], ["O", 0.2279, 0.5487, 0.2424], ["Hf", 0.3046, 0.3533, 0.961], ["Al", 0.9833, 0.7964, 0.8985], ["O", 0.0305, 0.5654, 0.4366], ["O", 0.219, 0.2628, 0.3246], ["Hf", 0.278, 0.6772, 0.8715], ["Hf", 0.1632, 0.4356, 0.3861], ["O", 0.1998, 0.6145, 0.7037], ["Hf", 0.6375, 0.2354, 0.8768], ["Hf", 0.3806, 0.6247, 0.321], ["O", 0.0501, 0.7358, 0.2189], ["Hf", 0.8096, 0.3633, 0.6688], ["O", 0.4401, 0.6692, 0.9774], ["O", 0.6734, 0.4012, 0.8178], ["Hf", 0.9541, 0.0865, 0.9299], ["Hf", 0.0925, 0.2623, 0.668], ["O", 0.0964, 0.9022, 0.7984], ["O", 0.3955, 0.0734, 0.3598], ["O", 0.2333, 0.285, 0.7975], ["O", 0.8587, 0.0512, 0.283], ["Hf", 0.9445, 0.7256, 0.3938], ["Hf", 0.0022, 0.9189, 0.2103], ["O", 0.7967, 0.1943, 0.9641], ["O", 0.5041, 0.2442, 0.597], ["Al", 0.8932, 0.4457, 0.2202], ["O", 0.1275, 0.4093, 0.5619], ["Hf", 0.7844, 0.6718, 0.1215], ["Hf", 0.7745, 0.171, 0.1485], ["O", 0.8946, 0.9741, 0.611], ["Al", 0.7284, 0.8954, 0.9561], ["Hf", 0.0356, 0.5685, 0.6347], ["Hf", 0.4225, 0.9055, 0.4445], ["O", 0.754, 0.2012, 0.729], ["O", 0.995, 0.9208, 0.0226], ["O", 0.142, 0.0977, 0.9865], ["O", 0.6302, 0.7796, 0.1405], ["Hf", 0.5856, 0.4146, 0.1712], ["O", 0.831, 0.7673, 0.979], ["O", 0.594, 0.2355, 0.0792], ["Hf", 0.3854, 0.1771, 0.7129], ["O", 0.4165, 0.5284, 0.7777], ["O", 0.82, 0.9655, 0.8448], ["O", 0.8333, 0.8166, 0.2497], ["O", 0.5027, 0.9871, 0.1517], ["Al", 0.2118, 0.9774, 0.8988], ["O", 0.555, 0.5526, 0.31], ["O", 0.3851, 0.731, 0.4761], ["O", 0.5024, 0.3119, 0.306], ["O", 0.9284, 0.7055, 0.7624], ["O", 0.8214, 0.5381, 0.609], ["O", 0.2609, 0.1991, 0.5791], ["O", 0.9317, 0.5348, 0.0941], ["Hf", 0.7571, 0.7043, 0.6908], ["O", 0.8205, 0.5779, 0.2974], ["O", 0.5924, 0.8801, 0.392], ["O", 0.6972, 0.3781, 0.4932], ["O", 0.3235, 0.2194, 0.0928], ["O", 0.4547, 0.2787, 0.8601], ["O", 0.01, 0.1569, 0.7817]]}, "run_times": ["r²SCAN and HSE06 on the channel's crystal in our DFT code (8 atoms): 44 s on 16 vCPUs (Intel Xeon).", "melt, quench and vibrations of the glass with PET-MAD, 6 runs (103 atoms): 2,058 to 2,235 s each on 4 vCPUs (AMD EPYC).", "r²SCAN relaxation of the glass in our DFT code, 6 runs (103 atoms): 117 to 565 s each on 16 vCPUs (AMD EPYC, Intel Xeon).", "levels of the glass in our DFT code, once with HSE06 and twice with dielectric-dependent PBE0, 6 runs (103 atoms): 446 to 1,844 s each on 16 vCPUs (AMD EPYC, Intel Xeon).", "melt and quench of the insulator on the channel with PET-MAD, 10 runs (228 atoms): 587 to 1,546 s each on 16 vCPUs (AMD EPYC, Intel Xeon).", "r²SCAN relaxation of the stack in our DFT code, 10 runs (228 atoms): 401 to 792 s each on 16 vCPUs (AMD EPYC, Intel Xeon)."]}